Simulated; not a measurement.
{"formula": "Cr3GeN", "space_group": "P-4m2", "property": "plasma frequency and Fermi velocity", "method": {"name": "r²SCAN", "program": "The DFT code and BoltzTraP2 26.3.1", "known_error": "In our tests on 28 metals, its plasma frequencies missed the measured ones by 13% in the median and were mostly too high, most of all in the magnets Fe and FeSn, at 1.7 and 2.6 times the measured."}, "notes": ["BoltzTraP2 interpolated the bands from 369 irreducible k-points. The sums over the Fermi surface are at 300 K, without spin–orbit coupling. The plasma frequency is Drude's, unscreened. All electrons are taken to have one mean free path λ, which isn't calculated. Correlations that make electrons heavier are left out.", "These are the figures of the magnetic order that is given, and can change much with that order.", "The remaining notes are on the crystal's structure and ground state.", "A non-collinear magnetic order, of which none was calculated, may be lower.", "r²SCAN can give a metal moments that are too large, or that the real one lacks, and can choose the wrong order.", "r²SCAN puts the magnetic metals Cr, Fe and Co too low in energy beside many of their compounds, so this crystal's energy above the hull may be too high."], "caution": "The crystal's structure or ground state is in some doubt; see the notes after the results.", "values": {"plasma_frequency_eV": 2.28, "rms_fermi_velocity_1e5_m_per_s": 1.92, "resistivity_times_mean_free_path_1e-16_ohm_m2": 20.5, "lowest_plasma_frequency_eV": 1.65, "highest_plasma_frequency_eV": 2.53, "resistivity_times_mean_free_path_along_best_axis_1e-16_ohm_m2": 17.8, "resistivity_times_mean_free_path_along_worst_axis_1e-16_ohm_m2": 29.3}, "structure": {"cell": {"a": 3.993, "c": 3.979}, "sites": [["Cr", "1a", 0, 0, 0], ["Cr", "2g", 0, 0.5, 0.4321], ["Ge", "1b", 0.5, 0.5, 0], ["N", "1d", 0, 0, 0.5]], "relaxed_in": "r²SCAN", "starting_structure": "a calculated one from the Alexandria database"}, "ground_state": {"method": "r²SCAN", "program": "dft", "energy_above_hull_meV_per_atom": 54, "magnetic_order": "antiferromagnetic"}, "notes_on_the_results": {"notes": ["The plasma frequency is 2.53 eV in the ab plane and 1.65 along c, with a root mean square of 2.28. On their own k-mesh, these sums have 0.68 states per eV and atom at the Fermi level.", "The resistivity times λ is 17.8 × 10⁻¹⁶ Ω m² in the ab plane and 29.3 along c, with a harmonic mean of 20.5.", "The remaining notes are on the crystal's structure and ground state.", "The crystal's relaxation began in space group Pm-3m with 5 atoms in the primitive cell, and didn't keep that symmetry.", "Another structure of this formula, one built by analogy with a form of V₃GeN, in space group Cmcm, lies 37 meV per atom below the crystal.", "Another structure of this formula, a measured one (COD 1534296) in space group P-42_1m, lies 21 meV per atom below the crystal."]}, "run_times": {"this_property": ["r²SCAN single point with band energies, 5 runs (10 atoms, 648 k-points, spin-polarised): from 14 s (bands at 165 k-points) to 40 s (bands at 320 k-points) on 16 vCPUs, summing to 2.0 min.", "BoltzTraP2, band interpolation and Boltzmann transport, 3 runs (10 atoms, 14 bands): from 4 s (65 irreducible k-points) to 4 s (369 irreducible k-points) on 4 vCPUs (Intel Xeon), summing to 12 s.", "Together these used 32 vCPU-minutes."]}}